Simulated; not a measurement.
{"formula": "Bi6SbO12", "space_group": "R-3", "property": "Mössbauer parameters", "of": {"nucleus": "121Sb"}, "method": {"name": "r²SCAN", "program": "dft", "known_error": "In our tests its isomer shifts missed 16 measured ones by 0.5 mm/s on average, and its quadrupole couplings missed 83 measured ones of various elements, three of them Sb's, by 10% in the median."}, "notes": ["The parameters are for atoms at rest. Velocities are for the γ ray of 37.13 keV. The coupling is eQVzz, for the ground level's tabulated quadrupole moment Q of −543 mb (Stone, IAEA, INDC(NDS)-0833, 2021).", "The isomer shift is against InSb, from the density at the nucleus by a straight line that is fitted to the measured shifts of 16 sites. In our tests that line put InSb itself at +0.47 mm/s, and not at zero. How well it ranks similar crystals hasn't been tested.", "Spin–orbit coupling is left out, which can move the gradients at and beside Bi and Sb. In our tests it moved some heavy elements' by next to nothing, and Bi's in Bi₂Se₃ by over half."], "structure": {"cell": {"a": 10.328, "c": 9.416}, "sites": [["Bi", "18f", 0.0469, 0.2425, 0.66], ["Sb", "3a", 0, 0, 0], ["O", "18f", 0.0388, 0.2046, 0.3882], ["O", "18f", 0.045, 0.1802, 0.8843]], "relaxed_in": "r²SCAN", "starting_structure": "a calculated one from the Alexandria database"}, "values": {"sites": {"Sb": {"isomer_shift_mm_per_s": 7.83, "quadrupole_coupling_mm_per_s": -0.76, "Vzz_1e21_V_per_m2": 1.73, "asymmetry": 0, "Vzz_axis": "along c"}}}, "ground_state": {"method": "r²SCAN", "program": "dft", "energy_above_hull_meV_per_atom": 56, "magnetic_order": "none"}, "notes_on_the_results": {"notes": ["By Löwdin's projections, Sb's valence shell holds 1.02 s and 1.79 p electrons, of which the p orbital along the axis of Vzz holds 0.59 electrons, and the two across it 0.60 each on average. These counts move charge from anions to cations, so they compare only between sites with like neighbours, and to about 0.03 electron. In our tests an imbalance of under 0.2 electron followed the gradient poorly. In a few test crystals an s electron was worth about −19 mm/s of shift, and a p electron +1.", "The remaining notes are on the crystal's structure and ground state.", "The ground state's Fermi level lies about 0.1 eV below a gap of about 3.0 eV, with 1 hole between them for every 19 atoms."]}, "run_times": {"this_property": ["r²SCAN single point with electric field gradients, 2 runs (19 atoms): 12 s (325 k-points) and 23 s (800 k-points) on 16 vCPUs (AMD EPYC).", "r²SCAN single point (19 atoms, 325 k-points): 17 s on 16 vCPUs (AMD EPYC).", "Together these used 14 vCPU-minutes."]}}